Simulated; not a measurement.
{"material": "amorphous SiO₂/largely crystalline HfO₂ with an oxide layer of 50% Dy and 50% La, at 3.6×10¹⁴ cations/cm²", "family": "thinner and thicker dipole layers between amorphous silica and largely crystalline hafnia", "design": {"dopant": "La", "codopant": "Dy", "share": 50, "cations": 4}, "added_cations_1e14_per_cm2": {"Dy": 1.81, "La": 1.81}, "method": "Learned potentials made this structure. NEP89 quenched the two films, and PET-MAD relaxed them, and then, with every mass set to 25 u, melted the middle of the stack at 5000 K, held it at 3200 K for 4.5 ps, cooled it to 1400 K in 9 ps and then to 100 K, and relaxed it. r²SCAN in our DFT code at 500 eV (PAW, Γ point, dipole correction) then relaxed it for up to 12 steps, towards 0.12 eV/Å. Atoms tagged 0 stayed where the potentials put them, and those tagged 2 moved as one body. The undoped stacks' and crystalline oxides' values were calculated beforehand in our DFT code, with the same PAW files. A threshold shift is the vacuum step of a blank, which is the same stack with a layer of HfO₂, less this stack's. The learned potential is poor for open 4f shells, so it melted Y in place of Dy, and only the DFT relaxation tells the two apart. There Dy is trivalent, with its 4f electrons held in the core, so their levels are left out of the gap. The blank's layer has as many cations as this one. What HSE06 adds to the blank is taken from a blank with eight. No cell was tested for whether bonds still join the silica to the hafnia.", "check_against_measurements": "At this dose the method failed its check. With La, Al and Y, mean shifts from the blank were 0.165 V off, where predicting no shift gives 0.166, though the three came out in the measured order. From the stack with no layer, which wasn't the check's zero, they were 0.05 V off. The measured values were interpolated or scaled from other doses, and the other elements and quantities are unchecked at this one. Measured with Dy alone, in other stacks: about −0.25 V from a 1 nm cap, of which an unknown share reached the interface (Van Elshocht et al., Journal of Vacuum Science and Technology B 27, 209, 2009). Measured with La alone, in other stacks: −55 mV for each 10¹⁴/cm² (Suarez-Segovia et al., IEEE Electron Device Letters), and −0.35 V from a cap of unknown dose (Sato et al., VLSI Symposium 2008).", "limits": "There is no silicon channel, gate metal or fixed charge, and the layer was put at the interface by hand. The potentials have no explicit long-range electrostatics. PET-MAD's energies favour large dipoles more than r²SCAN's do, so it probably exaggerates differences between layers. The slab's free faces can set its gap. The melt's height is fixed by an assumed volume for each oxide, which the added thickness mostly repeats.", "note": "This is one small glass. Its step scatters from glass to glass by 0.6 to 1.2 V, depending on the layer, so only the mean of many is a prediction. A state's shares are as our DFT code divides it among the atoms, and another division would give other shares.", "caution": "Some of these results are doubtful; see the notes after them.", "zero_of_the_shifts": "The blank only adds HfO₂ to HfO₂, which should shift nothing, yet its vacuum step lies 0.21 ± 0.05 V from that of the stack with no layer, for an unknown cause. So the zero of these shifts is unsure by about that much, and those from the blank were mostly more negative than the measured ones.", "threshold_shift_of_all_cells_V": {"mean": -0.312, "standard_error": 0.072, "cells": 128, "mean_from_the_stack_with_no_layer": -0.099}, "r2SCAN": {"vacuum_step_hafnia_less_silica_eV": -1.124, "slab_gap_eV": 3.999, "highest_filled_state_shares": {"O": 0.94, "Si": 0.04, "Hf": 0.0, "La": 0.01, "Dy": 0.0}, "lowest_empty_state_shares": {"O": 0.5, "Si": 0.01, "Hf": 0.46, "La": 0.01, "Dy": 0.03}, "threshold_shift_V": -0.264, "largest_force_left_eV_per_angstrom": 0.612, "dopants": {"Dy": {"effective_coordination_number": 5.0, "oxygen_bond_angstrom": 2.268, "share_of_its_oxygens_on_Si": 0.7, "share_of_its_oxygens_on_Hf": 0.4}, "La": {"effective_coordination_number": 5.46, "oxygen_bond_angstrom": 2.459, "share_of_its_oxygens_on_Si": 0.83, "share_of_its_oxygens_on_Hf": 0.5}}, "Si_O_Si_bridges": 41, "oxygens_on_one_Si": 14, "O_O_bonds": 0}, "structure_from_the_learned_potentials": {"cell_angstrom": [10.5, 10.5, 28.0], "elements": "O O Si O Si O O O O O Si Si O O O O O O O Si O O Si O O O O O Si O O O O Si O Si O Si O O Si O O O Si O O O Si O Si Si Si Si Si O O O O O O O O O Si Si Si Si O Si O Si O O O Hf O O O O O O O Hf Hf O O O O O Hf Hf O O O O O O Hf Hf O O Hf O Hf O O Hf Hf O Hf Hf O O Hf O Hf O O Hf O O O O O O Hf O Hf O O Hf O O O Hf O Hf Hf O O Hf Hf O O O La O O O Dy O La Dy", "tags": "1110110010000111110001001100101010111010100110110100000000110000011111112122121211122221112122111121111112211221122212222121222211221112112221121111111111", "positions_angstrom": [[2.937, 3.905, 12.04], [10.416, 4.666, 9.862], [2.435, 0.466, 9.553], [2.556, 7.418, 8.794], [1.626, 10.437, 15.487], [6.72, 1.547, 13.778], [2.048, 0.667, 7.967], [3.734, 3.728, 6.034], [1.353, 9.769, 9.868], [0.396, 8.59, 7.75], [4.088, 7.032, 8.444], [5.14, 9.681, 6.915], [4.251, 5.845, 7.356], [2.644, 8.654, 12.177], [5.05, 8.459, 12.122], [7.32, 6.183, 14.365], [0.289, 7.606, 10.245], [1.132, 5.93, 12.115], [7.866, 5.01, 7.645], [4.957, 4.532, 6.718], [5.914, 10.472, 8.116], [8.256, 10.477, 9.353], [1.022, 4.642, 8.607], [4.654, 8.32, 7.654], [7.287, 1.76, 11.025], [6.428, 8.778, 10.179], [7.579, 8.41, 7.945], [7.849, 2.363, 8.384], [10.347, 1.87, 11.841], [9.134, 9.117, 5.873], [0.542, 9.491, 14.777], [1.551, 3.405, 7.696], [6.973, 4.533, 9.938], [1.189, 8.236, 9.098], [9.126, 1.359, 12.798], [10.496, 4.95, 11.529], [7.59, 7.435, 12.088], [7.139, 3.821, 8.464], [4.625, 3.638, 10.201], [9.204, 5.132, 5.502], [3.049, 3.5, 10.475], [6.347, 9.361, 5.839], [3.873, 10.435, 6.242], [2.37, 4.707, 9.58], [6.626, 8.655, 11.766], [7.524, 7.031, 5.758], [5.42, 5.289, 12.09], [2.473, 2.006, 10.124], [2.306, 0.413, 6.384], [3.749, 10.22, 10.241], [7.704, 5.474, 6.096], [7.001, 9.549, 8.94], [0.225, 5.644, 5.889], [2.143, 3.384, 6.154], [7.676, 8.526, 6.32], [5.615, 3.677, 7.935], [6.231, 4.824, 5.69], [2.024, 1.841, 5.65], [4.78, 6.356, 9.82], [9.808, 1.806, 10.288], [0.423, 7.21, 5.433], [0.58, 5.734, 7.483], [1.295, 9.807, 5.718], [1.266, 4.502, 5.325], [0.193, 8.676, 6.158], [5.515, 4.962, 10.513], [8.393, 6.516, 13.165], [8.299, 1.532, 9.746], [9.042, 5.34, 12.231], [7.557, 1.074, 12.504], [7.396, 9.965, 12.311], [3.901, 9.631, 11.792], [9.109, 6.828, 20.841], [4.51, 2.668, 14.599], [7.36, 9.581, 22.614], [5.612, 8.292, 22.235], [3.693, 10.257, 19.009], [2.114, 4.308, 20.651], [4.013, 6.109, 14.285], [3.863, 1.898, 22.673], [1.067, 0.923, 12.278], [2.91, 4.891, 16.705], [8.499, 8.475, 16.21], [9.116, 3.05, 22.239], [0.361, 0.464, 21.14], [5.617, 4.3, 20.654], [0.365, 1.898, 22.668], [0.246, 3.415, 12.173], [3.012, 0.309, 14.737], [5.683, 5.848, 16.465], [9.11, 8.293, 22.233], [8.8, 9.308, 18.165], [3.857, 9.583, 22.609], [7.361, 7.141, 22.661], [0.734, 3.521, 18.124], [4.375, 0.392, 12.662], [0.022, 8.394, 17.834], [7.015, 8.338, 18.125], [7.361, 5.709, 21.134], [7.211, 1.639, 17.475], [7.177, 0.363, 18.976], [2.453, 7.205, 18.048], [5.404, 9.63, 18.3], [4.76, 8.268, 16.932], [1.873, 9.052, 18.601], [3.858, 7.143, 22.66], [3.861, 4.338, 22.606], [2.096, 5.082, 18.48], [0.046, 1.73, 17.546], [0.357, 9.584, 22.605], [3.86, 5.712, 21.134], [10.341, 7.591, 15.751], [7.535, 5.483, 18.901], [7.365, 1.896, 22.675], [3.862, 0.464, 21.146], [0.363, 4.339, 22.602], [6.632, 7.771, 15.938], [5.615, 9.551, 20.656], [2.112, 6.831, 20.837], [5.616, 3.047, 22.241], [2.114, 1.579, 20.852], [8.926, 0.485, 17.054], [5.611, 6.825, 20.844], [0.404, 0.339, 18.952], [2.109, 9.554, 20.651], [9.114, 4.304, 20.651], [2.114, 3.05, 22.237], [5.614, 1.576, 20.859], [5.105, 0.543, 14.582], [0.977, 1.461, 15.794], [9.112, 1.579, 20.855], [7.363, 0.462, 21.148], [8.812, 2.952, 17.529], [0.337, 5.861, 19.083], [5.975, 9.164, 14.731], [2.11, 8.295, 22.23], [9.611, 7.378, 13.813], [5.736, 4.936, 18.281], [0.36, 5.714, 21.129], [7.366, 4.337, 22.609], [9.105, 9.554, 20.654], [9.371, 4.826, 18.205], [3.406, 6.742, 16.186], [0.362, 7.143, 22.656], [2.111, 9.898, 16.906], [5.957, 3.127, 17.714], [0.36, 8.884, 12.192], [1.726, 7.187, 15.346], [5.748, 0.476, 16.711], [9.666, 5.85, 16.588], [3.263, 6.378, 12.276], [3.99, 5.413, 19.089], [2.401, 2.486, 13.78], [5.552, 4.648, 14.28]]}, "structure_after_r2SCAN": {"cell_angstrom": [10.5, 10.5, 28.0], "elements": "O O Si O Si O O O O O Si Si O O O O O O O Si O O Si O O O O O Si O O O O Si O Si O Si O O Si O O O Si O O O Si O Si Si Si Si Si O O O O O O O O O Si Si Si Si O Si O Si O O O Hf O O O O O O O Hf Hf O O O O O Hf Hf O O O O O O Hf Hf O O Hf O Hf O O Hf Hf O Hf Hf O O Hf O Hf O O Hf O O O O O O Hf O Hf O O Hf O O O Hf O Hf Hf O O Hf Hf O O O La O O O Dy O La Dy", "tags": "1110110010000111110001001100101010111010100110110100000000110000011111112122121211122221112122111121111112211221122212222121222211221112112221121111111111", "positions_angstrom": [[2.84, 3.841, 12.034], [10.376, 4.589, 9.823], [2.358, 0.437, 9.542], [2.556, 7.418, 8.794], [1.252, 10.579, 15.078], [6.492, 1.532, 13.723], [2.048, 0.667, 7.967], [3.734, 3.728, 6.034], [1.241, 9.772, 9.838], [0.396, 8.59, 7.75], [4.088, 7.032, 8.444], [5.14, 9.681, 6.915], [4.251, 5.845, 7.356], [2.494, 8.571, 12.032], [4.888, 8.288, 11.974], [7.105, 6.16, 14.166], [0.304, 7.51, 10.188], [0.98, 5.809, 12.117], [7.866, 5.01, 7.645], [4.957, 4.532, 6.718], [5.914, 10.472, 8.116], [8.258, 10.456, 9.375], [1.022, 4.642, 8.607], [4.654, 8.32, 7.654], [7.126, 1.678, 10.987], [6.296, 8.828, 10.126], [7.579, 8.41, 7.945], [7.849, 2.363, 8.384], [10.195, 1.834, 11.883], [9.134, 9.117, 5.873], [0.206, 9.541, 14.45], [1.551, 3.405, 7.696], [6.942, 4.499, 9.938], [1.189, 8.236, 9.098], [8.931, 1.347, 12.801], [10.353, 4.866, 11.486], [7.417, 7.349, 11.865], [7.139, 3.821, 8.464], [4.563, 3.582, 10.17], [9.204, 5.132, 5.502], [2.996, 3.424, 10.492], [6.347, 9.361, 5.839], [3.873, 10.435, 6.242], [2.342, 4.7, 9.625], [6.462, 8.608, 11.7], [7.524, 7.031, 5.758], [5.343, 5.25, 12.007], [2.409, 1.956, 10.128], [2.306, 0.413, 6.384], [3.658, 10.094, 10.093], [7.704, 5.474, 6.096], [7.001, 9.549, 8.94], [0.225, 5.644, 5.889], [2.143, 3.384, 6.154], [7.676, 8.526, 6.32], [5.615, 3.677, 7.935], [6.231, 4.824, 5.69], [2.024, 1.841, 5.65], [4.75, 6.317, 9.792], [9.682, 1.857, 10.326], [0.423, 7.21, 5.433], [0.58, 5.734, 7.483], [1.295, 9.807, 5.718], [1.266, 4.502, 5.325], [0.193, 8.676, 6.158], [5.461, 4.908, 10.455], [8.187, 6.449, 12.964], [8.212, 1.521, 9.759], [8.861, 5.25, 12.091], [7.379, 1.011, 12.485], [7.246, 9.889, 12.313], [3.774, 9.484, 11.633], [8.651, 6.765, 20.388], [4.28, 2.707, 14.478], [6.902, 9.518, 22.161], [5.154, 8.229, 21.782], [3.264, 10.243, 18.598], [1.656, 4.245, 20.198], [3.644, 5.838, 14.002], [3.406, 1.835, 22.22], [0.877, 0.864, 12.23], [2.317, 4.777, 16.2], [8.191, 8.399, 15.874], [8.658, 2.986, 21.786], [-0.097, 0.401, 20.687], [5.16, 4.237, 20.201], [-0.093, 1.835, 22.215], [0.086, 3.379, 12.228], [2.633, 0.596, 14.418], [5.27, 5.785, 16.129], [8.652, 8.23, 21.78], [8.42, 9.288, 17.784], [3.399, 9.519, 22.156], [6.903, 7.077, 22.208], [0.264, 3.467, 17.746], [4.315, 0.238, 12.446], [-0.35, 8.364, 17.484], [6.629, 8.324, 17.737], [6.903, 5.646, 20.682], [6.801, 1.555, 16.969], [6.776, 0.349, 18.535], [1.977, 7.13, 17.585], [4.98, 9.578, 17.926], [4.316, 8.177, 16.637], [1.487, 9.037, 18.147], [3.401, 7.079, 22.208], [3.403, 4.274, 22.154], [1.613, 5.04, 18.034], [-0.425, 1.692, 17.156], [-0.101, 9.52, 22.152], [3.402, 5.648, 20.682], [10.07, 7.577, 15.46], [7.108, 5.45, 18.462], [6.908, 1.833, 22.223], [3.404, 0.401, 20.694], [-0.095, 4.276, 22.149], [6.307, 7.726, 15.638], [5.157, 9.488, 20.203], [1.654, 6.768, 20.384], [5.158, 2.983, 21.788], [1.656, 1.515, 20.4], [8.513, 0.426, 16.605], [5.153, 6.762, 20.391], [-0.073, 0.27, 18.532], [1.651, 9.491, 20.198], [8.656, 4.24, 20.198], [1.656, 2.987, 21.784], [5.157, 1.512, 20.406], [4.701, 0.628, 14.328], [0.519, 1.554, 15.425], [8.654, 1.516, 20.402], [6.905, 0.398, 20.695], [8.373, 2.904, 17.092], [-0.133, 5.818, 18.656], [5.629, 9.128, 14.528], [1.652, 8.231, 21.777], [9.386, 7.353, 13.559], [5.312, 4.836, 17.926], [-0.097, 5.65, 20.676], [6.908, 4.274, 22.156], [8.648, 9.491, 20.201], [8.934, 4.766, 17.761], [3.049, 6.67, 15.801], [-0.096, 7.08, 22.204], [1.696, 9.99, 16.506], [5.603, 3.078, 17.282], [0.178, 8.912, 12.062], [1.464, 7.273, 14.906], [5.238, 0.432, 16.396], [9.399, 5.775, 16.168], [3.078, 6.314, 11.973], [3.517, 5.338, 18.611], [2.072, 3.146, 14.128], [5.396, 4.594, 14.071]]}, "notes_on_the_results": {"known_limit": "Where our DFT code holds a lanthanide's 4f shell in the core, it uses pslibrary's PAW files with an added f projector. That projector was set by agreement with VASP, so a repeat in VASP isn't wholly independent. "}, "run_times": ["melt and quench of 2 cells with the learned potential PET-MAD, 64 runs (154 atoms): 1,974 to 5,751 s each on 4 vCPUs (AMD EPYC, Intel Xeon).", "r²SCAN relaxation in our DFT code, 128 runs (154 atoms): 101 to 719 s each on 16 vCPUs (AMD EPYC, Intel Xeon).", "HSE06 single point in our DFT code, 4 runs (154 atoms): 476 to 935 s each on 16 vCPUs (AMD EPYC, Intel Xeon)."]}